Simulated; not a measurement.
{"formula": "Ag3RhF6", "space_group": "C2/m", "property": "relaxed structure and formation energy", "method": {"name": "r²SCAN", "program": "dft", "known_error": "On oxides and halides in our tests, it missed measured formation enthalpies by 0.07 eV per atom and volumes by 1% on average. Its competing phases and elements may have used any of our builds. Put on one zero, their energies agreed within 0.13 meV per atom in nine of ten, but about one magnetic run in fifty ended in another state."}, "notes": ["The hull is built from a list of measured and predicted phases of these elements, in the same method. Most of those were relaxed by a learned potential and then loosely by DFT, which in a few left the potential's cell as it was.", "In our tests the cohesive energies of 22 transition metals missed by 0.4 eV per atom on average, and a compound carries its elements' errors in proportion.", "A label such as Ag1 counts that element's sites, in the structure's order.", "The formation energy is relative to fcc Ag, fcc Rh and F₂ molecules.", "r²SCAN puts Cu's and Ag's filled d levels too high, so such a compound's gap is typically 1 to 2 eV too narrow, and can close."], "caution": "Some of these results are doubtful; see the notes after them.", "structure": {"cell": {"a": 9.746, "b": 5.559, "c": 6.318, "beta": 126.3}, "sites": [["Ag", "2a", 0, 0, 0], ["Ag", "4i", 0.3005, 0, 0.8139], ["Rh", "2d", 0, 0.5, 0.5], ["F", "4i", 0.2717, 0, 0.4261], ["F", "8j", 0.0796, 0.2585, 0.7804]], "relaxed_in": "r²SCAN", "before_relaxation": {"source": "a calculated one from the Alexandria database", "space_group": "C2/m", "cell": {"a": 10.327, "b": 5.819, "c": 6.201, "beta": 125.8}, "sites": [["Ag", "2a", 0, 0, 0], ["Ag", "4i", 0.2709, 0, 0.7865], ["Rh", "2d", 0, 0.5, 0.5], ["F", "4i", 0.2803, 0, 0.4211], ["F", "8j", 0.077, 0.2629, 0.7886]]}}, "values": {"formation_energy_eV_per_atom": -1.46, "energy_above_hull_meV_per_atom": 0, "cohesive_energy_eV_per_atom": 3.39, "band_gap_eV": 1.17, "gap_is_direct": true, "least_direct_gap_eV": 1.17, "density_g_per_cm3": 6.51, "volume_Å3_per_atom": 13.79, "magnetic_order": "none", "dimensions_of_bonding": 3, "is_polar": false, "nearest_neighbours_Å": {"Rh–F": 1.98, "Ag–F": 2.29}, "neighbours": {"Ag1": "6 F (2 at 2.41 and 4 at 2.42 Å) and 4 Ag at 3.19 Å [AgF₆ octahedron, angles 73 to 107°]", "Ag2": "5 F (1 at 2.29 and 4 at 2.49 Å) and 3 Ag (1 at 3.13 and 2 at 3.19 Å)", "Rh": "6 F (4 at 1.98 and 2 at 1.99 Å) [RhF₆ octahedron, angles 85 to 95°]", "F1": "1 Rh at 1.99 Å and 2 Ag at 2.29 and 2.41 Å", "F2": "1 Rh at 1.98 Å and 3 Ag (1 at 2.42 and 2 at 2.49 Å)"}, "shortest_distances_of_other_pairs_Å": {"Ag–Rh": 3.5}, "lowest_mixture_of_other_formulas": [{"formula": "AgRhF4", "space_group": "P2_1/c", "share_of_atoms": 0.6, "formation_energy_eV_per_atom": -1.613, "structure_is_by_analogy": true}, {"formula": "AgF", "space_group": "P6_3/mmc", "share_of_atoms": 0.4, "formation_energy_eV_per_atom": -1.159, "structure_is_from": "our own calculations"}], "energy_above_that_mixture_meV_per_atom": -28}, "notes_on_the_results": {"notes": ["DFT reaches this structure both by itself and after a learned potential has taken the relaxation's first steps. Its relaxation looked for no distortion of lower symmetry, except any that an order of spins or orbitals brings. A separate calculation of its harmonic phonons, in the same method, gave an imaginary mode. That may mean that the crystal would distort at 0 K. These values are for the structure as given.", "Through its 6 F, Ag1 shares edges with 2 Ag, and corners with 6 Ag (Ag–F–Ag 81 to 123°) and 6 Rh. Through its 5 F, Ag2 shares edges with 3 Ag and 1 Rh, and corners with 3 Ag (Ag–F–Ag 81 to 123°) and 3 Rh. Through its 6 F, Rh shares edges with 2 Ag, and corners with 12 Ag.", "The AgF in the mixture lies 20 meV per atom below a measured form, which is in space group Fm-3m (COD 9008598).", "Another structure of this formula, one built by analogy with a form of Rb₃RhF₆, in space group P2_1/c, lies 3 meV per atom below the crystal, which counts as a tie, and its volume is about 2% larger.", "No lower state came from starting with parallel or opposed spins.", "The band gap is direct, at Γ."]}, "run_times": {"relaxation_and_ground_state": ["The learned potential PET-MAD, first guess at the structure, which DFT may not use (10 atoms): 11 s on 4 vCPUs (Intel Xeon).", "r²SCAN single point, 5 runs (10 atoms): from 5 s (48 k-points, light settings) to 12 s (4×4×4 k-mesh, spin-polarised) on 4 vCPUs (AMD EPYC), summing to 49 s.", "r²SCAN relaxation, 2 runs (10 atoms): 12 s (4×4×4 k-mesh, 6 steps) and 12 s (48 k-points, 7 steps) on 4 vCPUs (AMD EPYC).", "r²SCAN single point with band energies, 2 runs (10 atoms, 4×4×4 k-mesh): 6 s (bands at 5 k-points) and 10 s (bands at 132 k-points) on 4 vCPUs (AMD EPYC).", "Together these used 6.7 vCPU-minutes."]}}